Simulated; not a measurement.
{"formula": "Sr3In2P4", "space_group": "C2/c", "property": "orbital make-up of the electronic states", "method": {"name": "r²SCAN+rVV10, with Löwdin's projections of the states", "program": "our DFT code", "known_error": "In our tests on 61 crystals, our DFT code and VASP agreed within 0.05 eV on a centre and 1 point on a share nine times in ten, but another choice of orbitals often changes a share by 10 to 60% of itself, and typically moves a centre by 0.1 eV, or by 0.3 for an early metal's d and 0.7 for a metal's p."}, "notes": ["Our DFT code projects the states on free atoms' orbitals, made orthogonal by Löwdin's method, and our own script averages over energy, so counts and shares are approximate.", "A shell's centre is the mean energy of the middle 80% of its filled states, over all its element's atoms, and its marks are the means around their 10% and 90% points. Its count includes its share of the bonds, so a formally empty shell has one too.", "Energies are from the valence-band top, and states are counted down to −17 eV. A shell may have gaps between its marks, so its centre is a mean and needn't be a level. Weight in a distant band can pull a mark far out, and the centre too.", "The shares of the highest filled and the lowest empty state are means over any states that are degenerate with them. Those within 0.3 eV can differ, since a flatter band nearby can outweigh that state.", "The rest of the states lies in shells that aren't named, such as most elements' outer s, or in no orbital, as between the atoms. Most metals' empty p shells aren't projected on, so their neighbours' counts and shares take in part of that weight.", "The empty d shell of Sr is projected on for the shares, and not for the counts.", "The d shell of Sr is wide enough to take in part of the neighbours' states, so its weight in the filled states can be too high.", "These states are calculated without spin–orbit coupling, which would split In 5p.", "The remaining notes are on the crystal's structure and ground state.", "The gap in r²SCAN+rVV10 is typically 20 to 30% too narrow, by our tests."], "caution": "The crystal's structure or ground state is in some doubt; see the notes after the results.", "structure": {"cell": {"a": 13.418, "b": 10.525, "c": 6.864, "beta": 91.31}, "sites": [["Sr", "4e", 0, 0.0992, 0.25], ["Sr", "8f", 0.1209, 0.3719, 0.9664], ["In", "8f", 0.2024, 0.1233, 0.5933], ["P", "8f", 0.1106, 0.3307, 0.4746], ["P", "8f", 0.1534, 0.0908, 0.9451]], "relaxed_in": "r²SCAN+rVV10", "starting_structure": "a calculated one from the Open Quantum Materials Database"}, "values": {"filled_shells": {"In 5s": {"electrons_per_atom": 1.0, "centre_eV": -6.52, "lower_mark_eV": -10.7, "upper_mark_eV": -4.0}, "In 5p": {"electrons_per_atom": 1.9, "centre_eV": null, "lower_mark_eV": null, "upper_mark_eV": -1.7}, "P 3p": {"electrons_per_atom": 4.4, "centre_eV": -1.96, "lower_mark_eV": -4.3, "upper_mark_eV": -0.8}}, "shares_within_0.3_eV_of_the_valence_band_top_percent": {"P 3p": 90, "Sr 4d": 5, "In 5p": 1, "the rest": 4}, "shares_within_0.3_eV_of_the_conduction_band_bottom_percent": {"Sr 4d": 46, "In 5s": 19, "P 3p": 14, "In 5p": 8, "the rest": 13}, "shares_of_the_highest_filled_state_percent": {"P 3p": 96, "Sr 4d": 1, "the rest": 2}, "shares_of_the_lowest_empty_state_percent": {"Sr 4d": 42, "In 5s": 20, "P 3p": 10, "In 5p": 6, "the rest": 22}}, "ground_state": {"method": "r²SCAN+rVV10", "program": "our DFT code", "energy_above_hull_meV_per_atom": 16, "magnetic_order": "none"}, "notes_on_the_results": {"notes": ["Part of In 5p lies far down, among the s bands, which pull its lower mark down to −9.8 eV, and can pull its centre too, which comes out at −4.69 eV, so neither is given as a value.", "The remaining notes are on the crystal's structure and ground state.", "The crystal lies 16 meV per atom above another structure of this formula, one from the Materials Project in space group Pnnm."]}, "run_times": {"this_property": ["Our DFT code, r²SCAN+rVV10 single point with density of states, 2 runs (18 atoms, 36 k-points, 392-point k-mesh for the density of states): 44 to 47 s each on 16 vCPUs (AMD EPYC).", "Of these, the runs added for the analysis of the shells (methods run: r²SCAN+rVV10) used 13 vCPU-minutes.", "Of these, the runs added for the analysis of the band edges (methods run: r²SCAN+rVV10) used 12 vCPU-minutes.", "A calculation may also rest on runs that weren't added for it."]}}